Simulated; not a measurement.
{"formula": "Mg4CdS5", "space_group": "I-4m2", "property": "point defect", "of": {"defect": "Mg vacancy", "site": ["Mg", "4e", 0, 0, 0.3974]}, "method": {"name": "HSE06 supercell at one k-point, with the atoms held where r²SCAN left them after a search in PBEsol, and corrected for its size", "program": "VASP 6.6.1, with our DFT code for the band gap and the permittivities, and pydefect 0.10.1 for the correction", "known_error": "This sort of defect wasn't checked systematically, but donors' levels deeper than 0.1 eV were 0.3 eV from measured ones on average, and anion vacancies' 0.5 eV; it binds localised holes less deeply than our study in r²SCAN, by up to 2 eV in the widest gaps."}, "notes": ["The remaining notes are on the crystal's structure and ground state.", "The gap in r²SCAN is typically 20 to 30% too narrow, by our tests."], "caution": "Some of these results are doubtful; see the notes after them.", "values": {"stable_charges": null, "transition_levels": null}, "structure": {"cell": {"a": 4.037, "c": 28.479}, "sites": [["Mg", "4e", 0, 0, 0.2009], ["Mg", "4e", 0, 0, 0.3974], ["Cd", "2a", 0, 0, 0], ["S", "2c", 0, 0.5, 0.25], ["S", "4f", 0, 0.5, 0.054], ["S", "4f", 0, 0.5, 0.6518]], "relaxed_in": "r²SCAN", "starting_structure": "a calculated one, made by putting other elements into a structure from the Materials Project or the Crystallography Open Database and relaxing it with the learned potential PET-OMat"}, "ground_state": {"method": "r²SCAN", "program": "our DFT code", "energy_above_hull_meV_per_atom": 27, "magnetic_order": "none"}, "notes_on_the_results": {"notes": ["Charges from +4 to −2 were calculated, in a supercell of 90 atoms whose images lie 12.1 Å apart. There, at one mean-value k-point, away from Γ, VASP relaxed 45 defect structures with PBEsol, and then, with r²SCAN, the best at each charge that the defect held. A relaxation stops, often at its first step in the second functional, once it is predicted to gain under 4 meV more in the first or 8 meV in the second, and that gain is counted. One that runs out of steps may have up to 50 meV left. The size correction (after Kumagai and Oba) uses a static permittivity of 6.7 to 6.8 by axis. Of two sites it is on the one that is lowest at a charge of −2, by 0.10 eV in PBEsol. Its other charges were started only there, and on another site its levels may differ.", "VASP then ran HSE06 on eight of the defect's structures and on the perfect cell, with the atoms held. Those are the states that were stable in r²SCAN or might become so, and the hybrid hasn't tested any other charge. The valence-band top is the perfect cell's highest level, moved by r²SCAN's step from its k-point to the true top, and the gap of 3.7 eV is HSE06's by our DFT code.", "Its levels in HSE06 aren't settled, since not every run finished soundly.", "Counting from the valence-band top, the study from r²SCAN's energies, in the same gap, has (+4/+2) at 0.11 eV; (+2/−1) unsettled at 1.00 eV; (−1/−2) at 2.13 eV. That study's energy at a charge of −1 isn't plain r²SCAN's, whose self-interaction tends to spread a carrier. The trapped hole's energy is taken from its orbital, as calculated in the same structure without that carrier.", "These further numbers aren't settled. By HSE06's own states, at +4, +3, +2, +1, 0, −1 and −2, (+4/+2) lies 0.21 eV above the valence-band top, (+2/0) lies 1.20 eV above the valence-band top, the metastable (−1/−2) lies 1.52 eV above the valence-band top and (0/−2) lies 1.57 eV above the valence-band top.", "The remaining notes are on the crystal's structure and ground state.", "Another structure of this formula, one from Alexandria in space group P3m1, lies 6 meV per atom below the crystal."]}, "run_times": {"this_property": ["Our DFT code, r²SCAN single point (10 atoms, 49 k-points): 7 s on 4 vCPUs (AMD EPYC).", "Our DFT code, HSE06 single point (10 atoms, 25 k-points): 17 s on 16 vCPUs (AMD EPYC).", "Our DFT code, r²SCAN single point with band energies (10 atoms, 81 k-points, bands at 4 k-points): 8 s on 4 vCPUs (AMD EPYC).", "Our DFT code, r²SCAN DFPT Γ-point phonons, permittivity and Born charges with their ground state (10 atoms, 49 k-points, further k-points of its own for the field's response): 24 s on 16 vCPUs (AMD EPYC).", "pydefect, finite-size charge corrections, 58 runs: 2 to 6 s each on 4 vCPUs, summing to 2.7 min.", "Its runs, timed or not, include those on the perfect crystal, and the semilocal search for the defect's structures."]}}